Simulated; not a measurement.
{"formula": "CuAl3As2Se2", "space_group": "P-4m2", "property": "phonon spectrum", "method": {"name": "harmonic phonons by finite displacements in r²SCAN", "program": "The DFT code for the forces and phonopy 4.13 for the interpolation, with our own scripts for the force constants and sums", "known_error": "In our tests of r²SCAN on insulators without moments, the highest optical frequency at Γ, without any longitudinal shift, was typically 1.3% from the measured one (91 crystals) and the entropy at 298 K 1.2% (62), with nine in ten within about 6 and 4%, but one soft polar mode was 30% too low."}, "notes": ["The force constants are from frozen waves at 12 distinct wavevectors, on a superlattice that is at least 15 Å across.", "The LO–TO splitting is from Born charges and ε∞ found by perturbation theory with r²SCAN.", "The optical frequencies at Γ are without the shift of the longitudinal modes.", "The sums over the modes are given whether or not the crystal survives to each temperature, and leave out anharmonicity and thermal expansion.", "An instability between the calculated wavevectors could be missed, as could a weak one to a uniform strain.", "The Debye temperature is that of a Debye spectrum with the same mean frequency, and can lie far from the usual one, which rests on the sound waves.", "The dispersion's lines are in the reciprocal axes of the conventional cell, and run from Γ up to the wave that doubles the primitive cell. A point with * is interpolated, which is least sure for the lowest branches, and can make a real mode imaginary. At ζ = 0 the longitudinal modes have their shift for that direction.", "The remaining notes are on the crystal's structure and ground state.", "r²SCAN puts Cu's and Ag's filled d levels too high, so such a compound's gap is typically 0.6 to 1.1 eV too narrow, and can close."], "values": {"has_imaginary_modes": false, "highest_frequency_cm-1": 405, "optical_frequencies_at_gamma_cm-1": [61, 61, 83, 83, 101, 101, 122, 135, 178, 184, 184, 212, 311, 311, 338, 338, 354, 354, 373, 402, 404], "highest_longitudinal_frequency_at_gamma_cm-1": 405, "frequencies_at_zone_boundary_cm-1": {"Z": [42, 42, 47, 47, 71, 71, 80, 80, 103, 103, 154, 182, 184, 184, 209, 311, 311, 338, 338, 354, 354, 401, 404, 405], "X": [50, 64, 69, 73, 85, 85, 110, 113, 155, 155, 184, 186, 193, 208, 211, 314, 343, 345, 347, 351, 356, 362, 370, 373], "R": [51, 73, 78, 81, 82, 84, 103, 103, 153, 158, 184, 190, 195, 205, 209, 315, 343, 347, 348, 350, 354, 361, 370, 370], "M": [60, 88, 88, 106, 120, 126, 126, 128, 175, 175, 179, 196, 201, 210, 212, 324, 329, 332, 332, 339, 345, 345, 382, 382], "A": [62, 91, 91, 114, 118, 120, 124, 124, 175, 175, 183, 196, 203, 204, 214, 325, 328, 332, 332, 339, 348, 348, 377, 377]}, "dispersion_cm-1": {"(ζ, 0, 0)": {"ζ = 0": [0, 0, 0, 61, 61, 83, 83, 101, 101, 122, 135, 178, 184, 186, 212, 311, 318, 338, 338, 354, 373, 388, 402, 404], "ζ = 1/8*": [24, 34, 53, 61, 73, 81, 91, 101, 113, 130, 142, 177, 184, 188, 209, 312, 322, 339, 341, 354, 368, 387, 392, 396], "ζ = 1/4": [44, 62, 65, 67, 78, 89, 99, 105, 130, 149, 165, 184, 184, 191, 204, 313, 329, 342, 346, 353, 359, 373, 377, 387], "ζ = 3/8*": [50, 65, 72, 75, 76, 94, 96, 117, 147, 157, 179, 184, 193, 202, 207, 314, 336, 345, 348, 351, 356, 365, 368, 379], "ζ = 1/2": [50, 64, 69, 73, 85, 85, 110, 113, 155, 155, 184, 186, 193, 208, 211, 314, 343, 345, 347, 351, 356, 362, 370, 373]}, "(ζ, ζ, 0)": {"ζ = 0": [0, 0, 0, 61, 61, 83, 83, 101, 101, 122, 135, 178, 184, 186, 212, 311, 318, 338, 338, 354, 373, 388, 402, 404], "ζ = 1/8*": [41, 45, 60, 70, 80, 87, 98, 110, 118, 133, 145, 177, 186, 188, 206, 315, 323, 341, 342, 350, 366, 382, 384, 390], "ζ = 1/4": [60, 71, 75, 86, 106, 107, 131, 136, 140, 153, 168, 186, 188, 194, 197, 322, 328, 342, 343, 346, 347, 356, 359, 387], "ζ = 3/8*": [62, 85, 88, 108, 112, 116, 129, 136, 167, 168, 183, 194, 197, 200, 205, 322, 326, 334, 336, 340, 344, 350, 369, 384], "ζ = 1/2": [60, 88, 88, 106, 120, 126, 126, 128, 175, 175, 179, 196, 201, 210, 212, 324, 329, 332, 332, 339, 345, 345, 382, 382]}, "(0, 0, ζ)": {"ζ = 0": [0, 0, 0, 61, 61, 83, 83, 101, 101, 123, 135, 180, 184, 184, 212, 311, 311, 338, 338, 354, 354, 402, 404, 405], "ζ = 1/8*": [12, 12, 18, 60, 60, 82, 82, 102, 102, 115, 141, 180, 184, 184, 211, 311, 311, 338, 338, 354, 354, 402, 404, 405], "ζ = 1/4*": [24, 24, 36, 57, 57, 81, 81, 102, 102, 102, 148, 181, 184, 184, 211, 311, 311, 338, 338, 354, 354, 402, 404, 405], "ζ = 3/8*": [35, 35, 52, 52, 54, 80, 80, 87, 103, 103, 152, 182, 184, 184, 210, 311, 311, 338, 338, 354, 354, 401, 404, 405], "ζ = 1/2": [42, 42, 47, 47, 71, 71, 80, 80, 103, 103, 154, 182, 184, 184, 209, 311, 311, 338, 338, 354, 354, 401, 404, 405]}}, "density_of_states": {"bin_width_cm-1": 25, "percent_of_modes": [0, 2, 9, 10, 10, 6, 6, 14, 5, 0, 0, 0, 5, 16, 11, 5, 0]}, "mean_frequency_cm-1": 213, "mean_frequency_by_element_cm-1": {"Cu": 116, "Al": 304, "As": 179, "Se": 158}, "debye_temperature_of_the_mean_frequency_K": 408, "widest_gap_cm-1": 97, "branch_groups": [{"branches": 15, "range_cm-1": [0, 214], "kinetic_energy_percent": {"Se": 37, "As": 32, "Cu": 20, "Al": 12}}, {"branches": 9, "range_cm-1": [311, 405], "kinetic_energy_percent": {"Al": 80, "As": 14}}], "zero_point_energy_meV_per_atom": 39.6, "vibrational_free_energy_meV_per_atom": {"50 K": 39, "100 K": 36, "200 K": 19, "298 K": -7, "600 K": -129, "1000 K": -350}, "vibrational_entropy_J_per_K_mol_atoms": {"50 K": 3.2, "100 K": 9.8, "200 K": 21.5, "298 K": 30.0, "600 K": 46.4, "1000 K": 59.0}, "isochoric_heat_capacity_J_per_K_mol_atoms": {"50 K": 6.2, "100 K": 13.1, "200 K": 20.0, "298 K": 22.4, "600 K": 24.3, "1000 K": 24.7}, "isochoric_specific_heat_at_298_K_J_per_g_K": 0.397, "mean_on_site_force_constant_N_per_m": {"Cu": 61, "Al": 162, "As": 184, "Se": 142}, "rms_displacement_along_one_axis_at_298_K_Å": {"Cu": 0.131, "Al": 0.094, "As": 0.087, "Se": 0.095}, "rms_displacement_along_one_axis_at_0_K_Å": {"Cu": 0.054, "Al": 0.052, "As": 0.041, "Se": 0.042}, "rms_displacement_by_axis_at_298_K_Å": {"Cu": {"c": 0.134, "perpendicular to c": 0.129}, "Al": {"c": 0.096, "perpendicular to c": 0.093}, "As": {"c": 0.09, "perpendicular to c": 0.086}, "Se": {"c": 0.093, "perpendicular to c": 0.095}}}, "structure": {"cell": {"a": 3.972, "c": 11.271}, "sites": [["Cu", "1a", 0, 0, 0], ["Al", "1d", 0, 0, 0.5], ["Al", "2f", 0.5, 0.5, 0.2469], ["As", "2g", 0, 0.5, 0.3728], ["Se", "2g", 0, 0.5, 0.8779]], "relaxed_in": "r²SCAN", "starting_structure": "a calculated one, made by putting other elements into a structure from the Materials Project or the Crystallography Open Database and relaxing it with the learned potential PET-OMat"}, "ground_state": {"method": "r²SCAN", "program": "dft", "energy_above_hull_meV_per_atom": 10, "magnetic_order": "none"}, "notes_on_the_results": {"notes": ["The zone's boundary is listed only where a wave doubles the cell. The softest mode there has 31% of its kinetic energy on Cu, 30% on Se, 28% on As and 12% on Al, and moves the atoms mostly perpendicular to c. Cu moves furthest."]}, "run_times": {"this_property": ["r²SCAN single point, 11 runs (8 atoms, 128 k-points): 16 to 25 s each on 4 vCPUs (AMD EPYC), summing to 3.8 min.", "r²SCAN single point, 68 runs: from 13 s (16 atoms, 64 k-points) to 78 s (32 atoms, 32 k-points) on 16 vCPUs, summing to 36 min.", "r²SCAN DFPT permittivity and Born charges with their ground state (8 atoms, 128 k-points, further k-points of its own for the field's response): 95 s on 4 vCPUs (Intel Xeon 6975P-C).", "phonopy, phonon spectrum and thermal properties from given force constants (8 atoms): 2 s on 4 vCPUs (AMD EPYC).", "phonopy, phonon density of states from given force constants (8 atoms): 1 s on 4 vCPUs (AMD EPYC).", "phonopy, phonon dispersion from given force constants (8 atoms): 1 s on 4 vCPUs (AMD EPYC).", "Together these used 9.9 vCPU-hours."]}}